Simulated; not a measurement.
{"formula": "Y2S3", "space_group": "P2_1/m", "property": "the band gap in LAK, TASK, mTASK or HLE17, semilocal stand-ins for a hybrid", "method": {"name": "a meta-GGA made for gaps, starting from the crystal as relaxed in r²SCAN", "program": "VASP 6.6.1", "settings": {"functional": "mTASK"}, "run_in": "mTASK", "in_general": "Each meta-GGA is self-consistent on the ground state's structure and magnetic order, without spin–orbit coupling. Against measured gaps, our mean signed errors for s–p semiconductors and for insulators over 4.5 eV were: TASK +0.1 and −0.5 eV, mTASK +0.4 and +0.5, LAK −0.2 and −2.4, HLE17 −0.3 and −1.7, and r²SCAN −0.6 and −2.5. All were low for oxides with empty d shells, and TASK averaged −0.7 in oxides and fluorides. VASP gives the levels, and our own scripts find the band edges. Any check in GPAW calls Libxc through a wrapper of our own for LAK and HLE17, and makes some of its PAW files afresh."}, "structure": {"cell": {"a": 10.201, "b": 4.033, "c": 17.646, "beta": 98.63}, "sites": [["Y", "2e", 0.013, 0.25, 0.101], ["Y", "2e", 0.3112, 0.25, 0.4798], ["Y", "2e", 0.3126, 0.25, 0.7796], ["Y", "2e", 0.3757, 0.25, 0.0699], ["Y", "2e", 0.6702, 0.25, 0.7185], ["Y", "2e", 0.9513, 0.25, 0.3852], ["S", "2e", 0.1323, 0.25, 0.9687], ["S", "2e", 0.1816, 0.25, 0.3184], ["S", "2e", 0.2306, 0.25, 0.6273], ["S", "2e", 0.4484, 0.25, 0.9248], ["S", "2e", 0.4928, 0.25, 0.2319], ["S", "2e", 0.5491, 0.25, 0.5757], ["S", "2e", 0.7897, 0.25, 0.8687], ["S", "2e", 0.8619, 0.25, 0.2177], ["S", "2e", 0.8844, 0.25, 0.5327]], "relaxed_in": "r²SCAN", "starting_structure": "a measured one from the Crystallography Open Database"}, "values": {"band_gap_in_mTASK_in_eV": 2.98, "excess_of_the_least_direct_gap_over_the_band_gap_in_mTASK_in_eV": 0}, "notes_on_the_results": {"notes": ["Band gap in mTASK, by VASP, on the structure that r²SCAN gave: 2.98 eV, direct, at Γ.", "Band gap in r²SCAN itself, by our DFT code in the ground state: 1.87 eV, direct, at Γ."]}, "run_times": {"this_calculation": ["VASP, mTASK ground state and band-edge search (30 atoms, 16 k-points): 24 min on 16 vCPUs (Intel Xeon)."]}}